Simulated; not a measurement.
{"formula": "YNi4In", "space_group": "F-43m", "property": "orbital make-up of the electronic states", "method": {"name": "r²SCAN, with Löwdin's projections of the states", "program": "our DFT code", "known_error": "In our tests on 61 crystals, our DFT code and VASP agreed within 0.05 eV on a centre and 1 point on a share nine times in ten, but another choice of orbitals often changes a share by 10 to 60% of itself, and typically moves a centre by 0.1 eV, or by 0.3 for an early metal's d and 0.7 for a metal's p."}, "notes": ["Our DFT code projects the states on free atoms' orbitals, made orthogonal by Löwdin's method, and our own script averages over energy, so counts and shares are approximate.", "A shell's centre is the mean energy of the middle 80% of its filled states, over all its element's atoms, and its marks are the means around their 10% and 90% points. Its count includes its share of the bonds, so a formally empty shell has one too.", "Energies are from the Fermi level, and states are counted down to −12 eV, or −17 for Y 4d, In 5s and In 5p. A shell may have gaps between its marks, so its centre is a mean and needn't be a level. Weight in a distant band can pull a mark far out, and the centre too.", "Densities of states are of both spins, and are converged to about 5%, except beside narrow peaks and in dips. Those at the Fermi level are averaged over about 0.1 eV, so beside a steep edge they take in its tail.", "The rest of the states lies in shells that aren't named, such as most elements' outer s, or in no orbital, as between the atoms. Most metals' empty p shells aren't projected on, so their neighbours' counts and shares take in part of that weight.", "The d shell of Y is wide enough to take in part of the neighbours' states, so its weight in the filled states and at the Fermi level can be too high.", "These states are calculated without spin–orbit coupling, which would split In 5p."], "structure": {"cell": {"a": 6.989}, "sites": [["Y", "4a", 0, 0, 0], ["Ni", "16e", 0.6238, 0.6238, 0.6238], ["In", "4c", 0.25, 0.25, 0.25]], "relaxed_in": "r²SCAN", "starting_structure": "a calculated one from the Materials Cloud three-dimensional crystals database, as copied in the data set Massive Atomic Diversity"}, "values": {"filled_shells": {"Y 4d": {"electrons_per_atom": 2.5, "centre_eV": -2.9, "lower_mark_eV": -5.9, "upper_mark_eV": -0.9}, "Ni 3d": {"electrons_per_atom": 8.9, "centre_eV": -1.83, "lower_mark_eV": -3.3, "upper_mark_eV": -0.6}, "In 5s": {"electrons_per_atom": 1.2, "centre_eV": -6.58, "lower_mark_eV": -8.2, "upper_mark_eV": -2.2}, "In 5p": {"electrons_per_atom": 2.3, "centre_eV": -3.61, "lower_mark_eV": -5.8, "upper_mark_eV": -1.4}}, "states_at_the_fermi_level_per_eV_per_atom": 0.68, "mean_states_per_eV_per_atom_in_ranges_from_the_fermi_level": {"−1.5 to 0 eV": 1.71, "−0.3 to 0 eV": 0.71, "0 to 0.3 eV": 0.66, "0 to 1.5 eV": 0.46}, "shares_at_the_fermi_level_percent": {"Ni 3d": 73, "In 5p": 9, "Y 4d": 6, "In 5s": 1, "the rest": 11}, "states_at_the_fermi_level_per_eV_per_atom_of_its_element": {"Y 4d": 0.23, "Ni 3d": 0.75, "In 5s": 0.052, "In 5p": 0.36}}, "ground_state": {"method": "r²SCAN", "program": "our DFT code", "energy_above_hull_meV_per_atom": 0, "magnetic_order": "none"}, "notes_on_the_results": {"notes": ["Within 1.5 eV of the Fermi level the density of states, per eV and atom and averaged over about 0.1 eV, is highest (3.39) at −1.05 eV. It stays above half of that from −1.28 to −0.63 eV. Within 1.5 eV of the Fermi level it is lowest (0.038) at +1.20 eV."]}, "run_times": {"this_property": ["Our DFT code, r²SCAN single point with density of states (6 atoms, 9×9×9 k-mesh, 16×16×16 k-mesh for the density of states): 37 s on 4 vCPUs (AMD EPYC)."]}}